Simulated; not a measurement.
{"formula": "Li(XeF2)3(AsF6)", "space_group": "P2_1", "property": "refractive index and optical absorption", "method": {"name": "r²SCAN+rVV10 by independent particles, moved to HSE06's gap, without excitons, local fields, phonons or spin–orbit coupling", "program": "dft", "known_error": "In our tests on 54 crystals with direct gaps over 1.2 eV, it missed the refractive index measured below the gap by 3% on average, while Abbe numbers were about a quarter too high, and absorption near the edge was often only half the measured."}, "notes": ["Local fields would lower the index and the absorption most for light polarised perpendicular to its layers. In our tests on four layered semiconductors, that index less the one within the layers was 0.2 to 0.6 too high, so a large birefringence may be half the real one, and a small one many times too small or of the wrong sign. If p, d or f levels of Xe form a band edge, spin–orbit coupling mixes them, which can brighten a weak or forbidden transition, though not one that parity forbids.", "The onsets rest on HSE06's gap, which is too narrow in such halides, and leave out excitons, which lower a real edge and so take back part of that error. In our tests on five, that gap lay from 1.5 eV under the measured edge of absorption to 0.3 above it.", "Coordinates of k are in the reciprocal axes of the conventional cell.", "The remaining notes are on the crystal's structure and ground state.", "The gap of a halide in r²SCAN+rVV10 is typically 25 to 35% too narrow, by our tests.", "With spin–orbit coupling a gap in r²SCAN+rVV10 is usually too narrow, so it needn't be nearer the real one than the gap without."], "caution": "Some of these results are doubtful; see the notes after them.", "structure": {"cell": {"a": 6.75, "b": 12.984, "c": 6.723, "beta": 94.02}, "sites": [["Li", "2a", 0.1826, 0.0042, 0.2771], ["As", "2a", 0.299, 0.7413, 0.1916], ["Xe", "2a", 0.189, 0.0116, 0.777], ["Xe", "2a", 0.2229, 0.2713, 0.3067], ["Xe", "2a", 0.315, 0.5114, 0.7247], ["F", "2a", 0.0419, 0.7426, 0.1896], ["F", "2a", 0.0717, 0.4733, 0.8653], ["F", "2a", 0.0767, 0.1377, 0.3633], ["F", "2a", 0.0932, 0.9437, 0.5174], ["F", "2a", 0.2825, 0.7427, 0.9323], ["F", "2a", 0.2777, 0.0755, 0.0407], ["F", "2a", 0.2984, 0.8781, 0.1855], ["F", "2a", 0.302, 0.6079, 0.1932], ["F", "2a", 0.3163, 0.7455, 0.4499], ["F", "2a", 0.3617, 0.4027, 0.2582], ["F", "2a", 0.4384, 0.047, 0.414], ["F", "2a", 0.4433, 0.2454, 0.8068]], "relaxed_in": "r²SCAN+rVV10", "starting_structure": "a measured one from the Crystallography Open Database"}, "values": {"refractive_index_at_long_wavelengths": 1.58, "electronic_permittivity": 2.51, "refractive_index_at_589_nm": 1.61, "refractive_index_at_589_nm_by_polarisation": {"at 47° from c": 1.57, "along b": 1.6, "at 43° from a": 1.65}, "birefringence_at_long_wavelengths": 0.079, "birefringence_at_589_nm": 0.086, "abbe_number": 38, "onset_of_direct_absorption_at_1_per_μm_eV": 5.03, "onset_above_band_gap_eV": 0.08, "onset_of_direct_absorption_at_10_per_μm_eV": 5.62, "direct_absorption_at_589_nm_per_μm": 0, "efficiency_of_an_ideal_solar_cell_0.5_μm_thick_by_direct_absorption_percent": 0.0}, "ground_state": {"method": "r²SCAN+rVV10", "program": "dft", "energy_above_hull_meV_per_atom": 12, "magnetic_order": "none"}, "notes_on_the_results": {"notes": ["Every transition is moved up by 1.27 eV, which makes the least direct gap 4.96 eV, as in HSE06. That is also its band gap.", "The transition across r²SCAN+rVV10's least direct gap, at the zone-boundary point k = (0.5, 0, −0.5), is weak: its Kane energy 2|p|²/m is 0.02 eV, as a mean over polarisations. That is summed over the 3 transitions within about 0.03 eV of the lowest. The first transition at that point whose mean Kane energy is 1 eV or more lies 1.67 eV higher.", "The polarisations' onsets lie close together: their spread, from where one reaches 1 per μm to where all do, is 0.05 eV.", "Up to 12 eV, the mean ε₂, smoothed, has peaks of 0.73 at 5.7 eV, 7.4 at 7.4 eV and 0.99 at 9.5 eV.", "Spin–orbit coupling, which is left out, narrows the least direct gap by 0.26 eV, and may move the onsets by as much.", "The remaining notes are on the crystal's structure and ground state.", "Its volume ends 6% smaller than in the measured structure from which it began. The calculation leaves out thermal and zero-point expansion."]}, "run_times": {"this_property": ["HSE06 single point with band energies (34 atoms, 8 k-points, bands at 4 k-points): 48 s on 16 vCPUs (AMD EPYC).", "r²SCAN+rVV10 single point with independent-particle optics, 2 runs (34 atoms, 36 k-points): 1.7 min (1 k-point for the optics, 64 empty bands) and 7.2 min (118 empty bands) on 16 vCPUs (AMD EPYC).", "Together these used 2.6 vCPU-hours."]}}